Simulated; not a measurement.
{"formula": "Na2LiAlH6", "space_group": "Fm-3m", "property": "band gap under pressure", "method": {"name": "r²SCAN, from cells of slightly less and more volume with the shape and atoms relaxed, at 0 K", "program": "dft", "known_error": "In our tests of r²SCAN on nine mostly stiff crystals without moments, the gap's dE/d ln V was on average 1.0 eV from the measured one and its dE/dP 7 meV per GPa, though a soft crystal's error per GPa can be many times that."}, "notes": ["The remaining notes are on the crystal's structure and ground state.", "The gap in r²SCAN is typically 20 to 30% too narrow, by our tests."], "caution": "Some of these results are doubtful; see the notes after them.", "values": {"gap_slope_with_pressure_meV_per_GPa": 97.9, "gap_slope_with_log_volume_eV": -3.62, "least_direct_gap_slope_with_log_volume_eV": -0.12, "hydrostatic_bulk_modulus_GPa": 37.0}, "structure": {"cell": {"a": 7.29}, "sites": [["Na", "8c", 0.25, 0.25, 0.25], ["Li", "4a", 0, 0, 0], ["Al", "4b", 0.5, 0.5, 0.5], ["H", "24e", 0.2617, 0, 0]], "relaxed_in": "r²SCAN", "starting_structure": "a calculated one from the Materials Project"}, "ground_state": {"method": "r²SCAN", "program": "dft", "energy_above_hull_meV_per_atom": 0, "band_gap_eV": 3.37, "magnetic_order": "none"}, "notes_on_the_results": {"notes": ["With 2% less and more volume (steps of 0.02 in ln V), and the shape and atoms relaxed, the pressure changes by +0.76 and −0.72 GPa, which is a bulk modulus of 37.0 GPa.", "The r²SCAN gap changes by +72 meV when squeezed and by −73 meV when stretched, so dE/d ln V is −3.62 eV and dE/dP is 97.9 meV per GPa.", "The least direct gap changes by +2 meV when squeezed and by −3 meV when stretched, so its dE/d ln V is −0.12 eV and its dE/dP is 3.4 meV per GPa.", "A slope of under 1 eV in the volume is within the method's error, so even its sign is unsure."]}, "run_times": {"this_property": ["r²SCAN relaxation in a fixed cell, 3 runs (10 atoms, 7×7×7 k-mesh): from 5 s (1 step) to 8 s (3 steps) on 4 vCPUs (AMD EPYC), summing to 20 s.", "r²SCAN single point with band energies, 3 runs (10 atoms, 5×5×5 k-mesh, bands at 21 k-points): 5 s each on 4 vCPUs (AMD EPYC), summing to 15 s.", "Together these used 2.3 vCPU-minutes."]}}